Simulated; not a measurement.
{"material": "amorphous SiO₂/largely crystalline HfO₂ with an oxide layer of 50% La and 50% Li", "family": "dipole layers between amorphous silica and largely crystalline hafnia", "design": {"dopant": "La", "codopant": "Li", "share": 50}, "added_cations_1e14_per_cm2": {"La": 3.63, "Li": 3.63}, "method": "Learned potentials made this structure. NEP89 quenched the two films, and PET-MAD relaxed them, and then, with every mass set to 25 u, melted the middle of the stack at 5000 K, held it at 3200 K for 4.5 ps, cooled it to 1400 K in 9 ps and then to 100 K, and relaxed it. r²SCAN at 500 eV (PAW, Γ point, dipole correction) then relaxed it for up to 12 steps, towards 0.12 eV/Å. Atoms tagged 0 stayed where the potentials put them, and those tagged 2 moved as one body. The undoped stacks' and crystalline oxides' values were calculated beforehand in the DFT code, with the same PAW files. A threshold shift is the vacuum step of a blank, which is the same stack with a layer of HfO₂, less this stack's.", "check_against_measurements": "This method missed its check: for six elements, differences between mean shifts were 0.32 V off, where 0.25 was allowed and predicting no change gives 0.44. That supports a large change's direction, and not its size. The other quantities are unchecked. No measured shift was compared for Li.", "limits": "There is no silicon channel, gate metal or fixed charge, and the layer was put at the interface by hand. The potentials have no explicit long-range electrostatics. PET-MAD's energies favour large dipoles more than r²SCAN's do, so it probably exaggerates differences between layers. The slab's free faces can set its gap. The melt's height is fixed by an assumed volume for each oxide, which the added thickness mostly repeats.", "note": "This is one small glass. Its step scatters from glass to glass by 0.6 to 1.2 V, depending on the layer, so only the mean of many is a prediction. A state's shares are as the DFT code divides it among the atoms, and another division would give other shares.", "zero_of_the_shifts": "The blank only adds HfO₂ to HfO₂, which should shift nothing, yet its vacuum step lies 0.26 ± 0.05 V from that of the stack with no layer, for an unknown cause. So the zero of these shifts is unsure by about that much, and those from the blank were mostly more negative than the measured ones.", "threshold_shift_of_all_cells_V": {"mean": -0.989, "standard_error": 0.079, "cells": 128, "mean_from_the_stack_with_no_layer": -0.724}, "r2SCAN": {"vacuum_step_hafnia_less_silica_eV": -0.818, "slab_gap_eV": 3.8, "highest_filled_state_shares": {"Si": 0.01, "O": 0.83, "Hf": 0.0, "La": 0.16, "Li": 0.0}, "lowest_empty_state_shares": {"Si": 0.0, "O": 0.39, "Hf": 0.61, "La": 0.0, "Li": 0.0}, "threshold_shift_V": -0.449, "largest_force_left_eV_per_angstrom": 0.11, "dopants": {"La": {"effective_coordination_number": 4.39, "oxygen_bond_angstrom": 2.374, "share_of_its_oxygens_on_Si": 0.64, "share_of_its_oxygens_on_Hf": 0.43}, "Li": {"effective_coordination_number": 3.47, "oxygen_bond_angstrom": 1.957, "share_of_its_oxygens_on_Si": 0.73, "share_of_its_oxygens_on_Hf": 0.27}}, "Si_O_Si_bridges": 41, "oxygens_on_one_Si": 14, "O_O_bonds": 0}, "structure_from_the_learned_potentials": {"cell_angstrom": [10.5, 10.5, 28.0], "elements": "Si O Si O O O O O O Si O O Si O O O Si O O O Si O O O Si O O O O O Si O Si Si Si Si Si Si O O O O O Si Si O O O Si O O Si O Si Si O O Si O Si O O O O Si O O O O O Si O O O O Hf O O O O Hf O O Hf O Hf Hf O O O O O Hf O Hf O Hf O Hf Hf Hf O Hf O Hf O Hf O Hf O O Hf O O Hf O Hf O O O O O O Hf Hf Hf Hf O O O O Hf O O O O O O O O O Hf O O O La La O Li La O Li La O O O O O Li Li", "tags": "1101011001111011100000001111101011110001110010010010100110011011100100011222211212221212111121121112121222112221121122111211122112222222111122121111111111111111", "positions_angstrom": [[8.99, 2.633, 10.95], [7.42, 8.186, 12.871], [9.562, 9.841, 6.32], [10.139, 6.611, 10.586], [8.583, 8.67, 5.711], [10.088, 1.517, 10.355], [1.748, 1.722, 12.034], [3.155, 3.699, 7.875], [9.185, 4.072, 5.615], [3.048, 5.312, 11.332], [1.921, 0.405, 9.641], [10.396, 8.961, 11.946], [7.581, 8.07, 9.581], [2.905, 9.26, 7.607], [3.326, 8.906, 10.447], [5.534, 3.452, 9.533], [2.34, 9.384, 9.233], [1.441, 1.63, 7.31], [7.373, 2.01, 5.794], [2.531, 6.176, 7.325], [7.741, 3.559, 6.246], [5.068, 5.57, 7.604], [2.299, 7.861, 5.384], [6.284, 1.317, 8.066], [2.305, 7.704, 14.623], [1.446, 2.979, 9.64], [9.031, 8.829, 9.7], [5.678, 2.662, 13.12], [2.478, 8.603, 13.219], [8.574, 0.166, 7.336], [6.079, 1.205, 13.911], [7.752, 3.458, 7.901], [3.524, 8.307, 11.963], [6.716, 2.674, 8.917], [4.581, 3.835, 13.444], [6.448, 9.203, 12.127], [7.122, 0.737, 6.809], [2.515, 6.272, 5.707], [0.587, 4.054, 7.33], [3.612, 6.71, 11.912], [4.902, 8.935, 12.465], [3.234, 5.504, 9.716], [2.121, 0.061, 5.406], [1.067, 1.28, 5.741], [8.796, 5.765, 11.038], [4.037, 5.784, 5.23], [10.129, 0.573, 5.407], [1.051, 8.433, 9.459], [3.575, 5.255, 8.159], [0.416, 9.106, 6.831], [8.646, 5.644, 12.627], [7.108, 8.424, 6.41], [9.214, 4.241, 10.472], [5.492, 5.781, 6.044], [1.964, 9.177, 6.281], [6.61, 9.038, 10.469], [6.785, 0.221, 12.723], [1.657, 3.068, 8.047], [7.347, 8.009, 7.97], [1.244, 1.584, 10.546], [7.622, 6.56, 10.211], [6.373, 9.893, 6.251], [5.061, 5.179, 14.19], [4.066, 4.164, 11.927], [10.348, 8.254, 10.54], [0.985, 2.749, 5.032], [1.237, 5.369, 5.159], [7.693, 2.057, 10.138], [6.233, 7.219, 5.778], [6.572, 4.59, 5.718], [0.334, 4.105, 5.729], [4.712, 0.614, 14.447], [5.01, 5.279, 16.852], [2.399, 8.167, 21.147], [0.636, 3.234, 22.962], [4.148, 7.054, 21.434], [5.894, 5.647, 20.948], [0.686, 1.299, 19.167], [8.093, 8.232, 15.606], [7.652, 0.427, 22.899], [5.914, 0.784, 18.73], [4.144, 3.238, 22.961], [0.643, 0.425, 22.905], [4.142, 1.803, 21.436], [7.736, 6.821, 19.305], [0.648, 7.051, 21.441], [9.319, 5.387, 18.865], [7.64, 3.237, 22.958], [4.273, 4.388, 19.223], [0.676, 6.72, 19.292], [9.344, 1.953, 17.26], [7.622, 4.425, 18.214], [9.391, 4.386, 22.535], [8.092, 4.379, 15.329], [5.839, 5.564, 18.686], [2.387, 0.39, 20.951], [9.257, 0.536, 18.773], [0.323, 0.46, 14.662], [7.661, 2.874, 16.49], [2.39, 4.386, 22.536], [2.588, 0.316, 18.738], [5.892, 2.918, 21.14], [0.688, 7.778, 17.452], [4.141, 5.678, 22.902], [0.638, 1.8, 21.433], [4.154, 8.486, 22.962], [7.938, 8.142, 17.553], [0.489, 4.187, 18.621], [5.893, 4.388, 22.53], [7.648, 8.486, 22.96], [5.899, 8.17, 21.139], [3.399, 5.071, 15.724], [3.389, 3.382, 14.457], [9.391, 5.646, 20.955], [2.473, 5.228, 18.883], [2.64, 3.874, 17.235], [9.401, 9.639, 22.531], [9.402, 8.168, 21.147], [4.51, 9.893, 18.117], [4.075, 1.594, 19.332], [2.192, 8.937, 18.172], [0.653, 8.483, 22.968], [4.079, 6.894, 19.245], [4.049, 8.023, 17.511], [0.882, 2.694, 17.202], [7.644, 1.802, 21.43], [5.901, 9.636, 22.531], [9.466, 6.621, 17.299], [2.152, 6.09, 14.432], [5.896, 0.394, 20.948], [7.639, 5.679, 22.908], [7.648, 7.053, 21.435], [4.145, 0.427, 22.904], [2.389, 2.914, 21.15], [9.397, 0.393, 20.944], [2.384, 5.642, 20.952], [2.222, 1.199, 17.008], [7.438, 9.992, 18.191], [0.706, 3.274, 15.379], [9.846, 9.218, 18.015], [0.642, 5.675, 22.912], [2.4, 9.636, 22.536], [7.689, 1.664, 19.397], [9.39, 2.921, 21.142], [5.942, 2.216, 17.374], [7.166, 6.335, 14.456], [2.383, 1.043, 14.305], [0.986, 8.196, 15.453], [0.65, 4.91, 10.097], [9.308, 9.71, 13.945], [2.412, 6.444, 17.236], [4.262, 3.015, 17.938], [0.016, 4.188, 13.484], [7.256, 1.537, 14.985], [3.677, 7.91, 15.516], [1.553, 4.936, 11.737], [6.022, 7.479, 17.509], [9.12, 2.613, 12.521], [8.819, 0.318, 9.424], [5.244, 2.901, 11.158]]}, "structure_after_r2SCAN": {"cell_angstrom": [10.5, 10.5, 28.0], "elements": "Si O Si O O O O O O Si O O Si O O O Si O O O Si O O O Si O O O O O Si O Si Si Si Si Si Si O O O O O Si Si O O O Si O O Si O Si Si O O Si O Si O O O O Si O O O O O Si O O O O Hf O O O O Hf O O Hf O Hf Hf O O O O O Hf O Hf O Hf O Hf Hf Hf O Hf O Hf O Hf O Hf O O Hf O O Hf O Hf O O O O O O Hf Hf Hf Hf O O O O Hf O O O O O O O O O Hf O O O La La O Li La O Li La O O O O O Li Li", "tags": "1101011001111011100000001111101011110001110010010010100110011011100100011222211212221212111121121112121222112221121122111211122112222222111122121111111111111111", "positions_angstrom": [[9.073, 2.62, 10.886], [7.631, 8.229, 12.757], [9.562, 9.841, 6.32], [10.244, 6.581, 10.527], [8.583, 8.67, 5.711], [10.152, 1.465, 10.317], [1.879, 1.715, 11.966], [3.155, 3.699, 7.875], [9.185, 4.072, 5.615], [3.182, 5.357, 11.317], [1.971, 0.376, 9.612], [10.515, 8.998, 11.84], [7.717, 8.058, 9.528], [2.905, 9.26, 7.607], [3.564, 8.956, 10.307], [5.557, 3.432, 9.528], [2.442, 9.377, 9.209], [1.441, 1.63, 7.31], [7.373, 2.01, 5.794], [2.531, 6.176, 7.325], [7.741, 3.559, 6.246], [5.068, 5.57, 7.604], [2.299, 7.861, 5.384], [6.284, 1.317, 8.066], [2.71, 7.761, 14.411], [1.472, 2.972, 9.638], [9.195, 8.762, 9.572], [5.978, 2.679, 12.836], [2.727, 8.655, 13.009], [8.574, 0.166, 7.336], [6.407, 1.29, 13.716], [7.752, 3.458, 7.901], [3.791, 8.339, 11.797], [6.745, 2.658, 8.923], [4.922, 3.858, 13.234], [6.678, 9.256, 12.021], [7.122, 0.737, 6.809], [2.515, 6.272, 5.707], [0.587, 4.054, 7.33], [3.901, 6.74, 11.764], [5.132, 9.01, 12.337], [3.211, 5.515, 9.691], [2.121, 0.061, 5.406], [1.067, 1.28, 5.741], [8.893, 5.741, 10.938], [4.037, 5.784, 5.23], [10.129, 0.573, 5.407], [1.235, 8.345, 9.467], [3.575, 5.255, 8.159], [0.416, 9.106, 6.831], [8.722, 5.639, 12.515], [7.108, 8.424, 6.41], [9.308, 4.216, 10.389], [5.492, 5.781, 6.044], [1.964, 9.177, 6.281], [6.818, 9.11, 10.376], [7.076, 0.272, 12.544], [1.657, 3.068, 8.047], [7.347, 8.009, 7.97], [1.302, 1.555, 10.512], [7.719, 6.54, 10.126], [6.373, 9.893, 6.251], [5.438, 5.224, 13.901], [4.178, 4.155, 11.813], [10.477, 8.218, 10.477], [0.985, 2.749, 5.032], [1.237, 5.369, 5.159], [7.775, 2.039, 10.085], [6.233, 7.219, 5.778], [6.572, 4.59, 5.718], [0.334, 4.105, 5.729], [5.064, 0.694, 14.287], [5.485, 5.418, 16.54], [2.898, 8.265, 20.833], [1.135, 3.332, 22.648], [4.647, 7.152, 21.12], [6.393, 5.745, 20.634], [1.178, 1.411, 18.869], [8.562, 8.389, 15.36], [8.151, 0.525, 22.585], [6.394, 0.892, 18.415], [4.643, 3.336, 22.647], [1.142, 0.523, 22.591], [4.641, 1.901, 21.122], [8.22, 6.924, 19.004], [1.147, 7.149, 21.127], [9.797, 5.496, 18.559], [8.139, 3.334, 22.644], [4.773, 4.502, 18.92], [1.164, 6.803, 19.012], [9.811, 2.068, 16.987], [8.103, 4.525, 17.903], [9.89, 4.484, 22.222], [8.583, 4.457, 15.079], [6.318, 5.67, 18.379], [2.886, 0.488, 20.637], [9.737, 0.646, 18.478], [0.624, 0.496, 14.619], [8.124, 2.972, 16.253], [2.889, 4.484, 22.222], [3.096, 0.402, 18.439], [6.391, 3.016, 20.827], [1.171, 7.898, 17.225], [4.64, 5.775, 22.588], [1.137, 1.898, 21.12], [4.654, 8.584, 22.648], [8.438, 8.278, 17.286], [0.951, 4.294, 18.348], [6.392, 4.485, 22.216], [8.147, 8.584, 22.646], [6.398, 8.268, 20.825], [3.823, 5.136, 15.476], [3.838, 3.385, 14.346], [9.89, 5.744, 20.641], [2.95, 5.321, 18.599], [3.108, 3.95, 17.006], [9.9, 9.737, 22.218], [9.901, 8.266, 20.833], [5.002, 9.994, 17.801], [4.566, 1.699, 19.024], [2.709, 9.021, 17.914], [1.152, 8.581, 22.654], [4.599, 7.006, 18.941], [4.548, 8.119, 17.205], [1.352, 2.777, 16.979], [8.142, 1.9, 21.116], [6.4, 9.734, 22.217], [9.953, 6.73, 17.006], [2.56, 6.153, 14.24], [6.395, 0.492, 20.634], [8.138, 5.777, 22.594], [8.147, 7.151, 21.121], [4.644, 0.525, 22.59], [2.888, 3.012, 20.836], [9.896, 0.491, 20.63], [2.884, 5.74, 20.638], [2.696, 1.281, 16.729], [7.934, 10.136, 17.855], [1.165, 3.305, 15.151], [10.326, 9.315, 17.797], [1.141, 5.773, 22.599], [2.899, 9.734, 22.222], [8.168, 1.776, 19.088], [9.889, 3.019, 20.828], [6.396, 2.344, 17.09], [7.423, 6.485, 14.362], [2.688, 1.085, 14.175], [1.463, 8.3, 15.282], [0.827, 4.956, 10.105], [9.49, 10.007, 13.753], [2.902, 6.539, 16.974], [4.734, 3.112, 17.651], [0.089, 4.223, 13.435], [7.64, 1.623, 14.733], [4.139, 7.993, 15.21], [1.688, 5.036, 11.757], [6.532, 7.585, 17.17], [9.243, 2.588, 12.453], [8.851, 0.278, 9.441], [4.968, 2.656, 10.978]]}, "run_times": ["melt and quench of 2 cells with the learned potential PET-MAD, 64 runs (160 atoms): 3,018 to 5,734 s each on 4 vCPUs (AMD EPYC, Intel Xeon).", "r²SCAN relaxation, 128 runs (160 atoms): 147 to 932 s each on 16 vCPUs (AMD EPYC, Intel Xeon).", "HSE06 single point, 4 runs (160 atoms): 391 to 880 s each on 16 vCPUs (AMD EPYC, Intel Xeon)."]}